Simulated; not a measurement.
{"formula": "Cu3Au", "space_group": "Pm-3m", "property": "dilute substitutional solute", "of": {"solute": "Al"}, "method": {"name": "r²SCAN supercell, relaxed in a fixed cell and corrected for its strain", "program": "dft", "known_error": "In pure non-magnetic metals, plain r²SCAN missed 22 measured heats of solution by 0.13 eV on average and up to 0.5, 32 changes of volume by 0.6 Å³ and up to 3.8, with transition metals' the worst, and 18 bindings with a vacancy by 0.07 eV and up to 0.2, and all three heats at saturation were 0.3 to 0.7 eV too high; no compound was checked."}, "notes": ["One atom of Al took the place of one of Cu or Au in a supercell of 64 atoms that repeats every 10.6 Å, and the atoms were relaxed in the fixed cell. Each of two unlike sites was calculated.", "The values leave out spin–orbit coupling."], "structure": {"cell": {"a": 3.734}, "sites": [["Cu", "3c", 0, 0.5, 0.5], ["Au", "1a", 0, 0, 0]], "relaxed_in": "r²SCAN", "starting_structure": "a measured one from the Crystallography Open Database"}, "values": {"replaces": "Cu", "heat_of_solution_from_its_element_eV": -0.75, "chemical_potential_of_the_replaced_atom_for_that_heat_from_its_element_eV": -0.03, "heat_of_solution_at_saturation_eV": 0.09, "change_of_volume_Å3_per_solute_atom": 2.5}, "ground_state": {"method": "r²SCAN", "program": "dft", "energy_above_hull_meV_per_atom": 0, "magnetic_order": "none"}, "notes_on_the_results": {"notes": ["Its heat of solution on Cu is −0.75 eV, counted from fcc Al (space group Fm-3m), so dissolving it gives off heat. That is for the growth of the host that favours the solute most, with a chemical potential, counted from the element at 0 K, of −0.03 eV for Cu, in equilibrium with solid CuAu from the Materials Project. The heat would be −0.50 eV on Au, in the growth that favours each. So those differences needn't be site preferences. The Al prefers the site of Cu to that of Au by 0.34 eV where the host is grown poorest in Cu, and the site of Cu to that of Au by 0.23 eV where it is poorest in Au. At saturation the heat on Cu is 0.09 eV, with chemical potentials, counted from the elements at 0 K, of −0.84 eV for Al and −0.02 eV for Cu, in equilibrium with solid Cu₂AuAl (structure by analogy). That heat depends on how stable solid Cu₂AuAl really is, for which only a predicted structure was used. The higher the heat at saturation, the less dissolves.", "With the Al on Cu, relaxing moves the nearest atoms: 8 Cu by 0.02 Å outwards; 4 Au by 0.01 Å inwards. The Al stays on the site, and as nearest neighbours has 4 Au at 2.63 Å and 8 Cu at 2.66 Å. By the cell's stress and the host's bulk modulus, each atom of Al would swell the crystal by 2.5 Å³, or 19% of a mean atom's volume. This state has no moments, and no run started with one on the solute.", "On Au the Al would change the volume by −3.0 Å³, and has 12 Cu at 2.59 Å.", "No site between the atoms was calculated. Each cell was relaxed again after the Al had been pushed 0.3 Å off its place, so that no symmetry could hold it. That gained no more than 0.02 eV. A lower form may still have been missed. Zero-point motion and the entropy of vibrations are left out."]}, "run_times": {"this_property": ["Choice of a supercell: 2 s on 16 vCPUs (Intel Xeon).", "r²SCAN single point, 3 runs (4 atoms, 3,456 k-points): 9 s each on 4 vCPUs (AMD EPYC), summing to 27 s.", "r²SCAN single point, 4 runs (64 atoms): from 33 s (3×3×3 k-mesh, spin-polarised) to 2.1 min (6×6×6 k-mesh) on 16 vCPUs (AMD EPYC), summing to 4.4 min.", "r²SCAN relaxation in a fixed cell, 6 runs (64 atoms, 3×3×3 k-mesh, 4 steps): 19 s to 2.4 min each on 16 vCPUs (AMD EPYC), summing to 5.9 min.", "Together these used 2.8 vCPU-hours.", "Its runs, timed or not, include those on the perfect crystal, but not any shared ones behind its elements' energies and its competing phases."]}}